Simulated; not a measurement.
{"film": "amorphous In–Zn oxide (In:Zn = 1:1)", "defect": "one added H", "method": "Plane-wave PAW DFT in VASP 6.6.1, with the potentials In_d, Ga_d_GW, Zn, O and H, at 450 eV, in a periodic amorphous cell of about 72 metal atoms, made self-consistent at the one k-point (¼, ¼, ¼). Each run begins with a rough one in PBEsol, which in a charged cell gives a BRMIX warning, as it starts from neutral atoms. Every run is a single point at a structure that r²SCAN relaxed in our DFT code, in a cell that a learned potential had quenched. A defect's structure is a minimum from a search about one site. It needn't be the lowest there, nor its charge the stable one. The cell has one defect for about 100 O, and a uniform background cancels any charge. Its O are matched to the perfect film's by the least movement, which also names any vacant site, and a distance from the defect is from the nearest of that site and its H. r²SCAN and LAK are meta-GGAs, and HSE06 is a screened hybrid. A shift is a core electron's binding energy, as XPS sees it, less its element's mean in the perfect cell. An initial-state shift has no hole, and is that of the depth of r²SCAN's 1s level, for the metals too. A shift with the hole comes from the cost in total energy of taking an electron from one atom's O 1s, In 3d, Ga 2p or Zn 2p shell and out of the cell, while the valence electrons relax, without spin, and the atoms and the other core electrons are held. That cost less the 1s level's depth is set against its mean over eight O, or two atoms of that metal, drawn at random from the perfect cell, and the difference is added to the initial-state shift. A defect's cell is aligned with the perfect one on the levels of the half of the atoms that lie furthest from the defect. The atoms described are any hydroxyl's O, the nearest metal to any H on metal and, where electrons are trapped, the nearby metal or pair of metals whose spheres gain most s electrons in r²SCAN. Beside an H, those must also match the metals that hold the electrons in our DFT code. If that leaves no O or no metal, the most changed one is added, which is that within 4 Å whose 1s level the defect moves most, up or down. In, Ga and Zn count as bonded to O within 2.65, 2.35 and 2.5 Å, and to H within 2.45, 2.2 and 2.25, and H to O within 1.3.", "film's_making": "The film is modelled by 7 cubic, periodic and stoichiometric cells of 162 atoms, with no surface and no hydrogen of their own. A learned potential cooled each from a melt, at 10 K/ps from 1,900 to 700 K, at no pressure. 5 more of this film's cells were dropped for beginning to crystallise. r²SCAN relaxed the cells to zero pressure, though a cube keeps a shear stress of about 1 GPa, and aged them: it put a vacancy (neutral, and +2) or a proton at each O, or a hydride beside each metal atom, relaxed, undid that and relaxed again, and kept any form that was over 0.04 eV lower with no O–O or metal–metal bond. A wider search can still find lower ones. A sputtered or ALD film isn't made so, and its structure may differ.", "known_errors": "An initial-state shift can have the wrong sign beside a defect: in our first 450 or so defects, r²SCAN's hole added 0.4 to 1.0 eV at a hydroxyl, and took 0.3 to 1.0 eV from a metal with trapped electrons, 0.2 ± 0.1 from a hydride's metal and 0.1 ± 0.2 from an O beside a vacancy. Beside a charged defect that was alone, with no free carriers, the shifts would be roughly 0.2 eV higher for each positive charge and lower for each negative one, which can be 100% of them, and that isn't added. The few drawn atoms leave the zero of the shifts with a hole unsure by about 0.04 eV, or 8% of a shift of 0.5 eV. In five defects' cells, a cutoff of 600 eV or four k-points moved r²SCAN's shifts by at most 0.01 eV, or 2% of their mean size. Between gases, such shifts were within about 5% of those of PySCF with all electrons, though each metal had only two or three gases. No larger cell was tried, and no second code has repeated a film.", "lab_check": "Against hydroxyls' measured O 1s shifts in eight crystalline hydroxides and oxyhydroxides, r²SCAN's were 14% (0.16 eV) off on average, mostly too small, which passes our bar of 25%. LAK's and HSE06's were 12% off. In amorphous InGaZnO₄, ZnGa₂O₄ and ZnAl₂O₄, seven separations of O 1s from a metal's line, less the same in that metal's own oxide, were 92% (0.23 eV) off in r²SCAN, which misses that bar, though the sources themselves scatter by 0.1 to 0.3 eV. The shifts of metal–metal bonds in GaSe and InSe had the right sign and were 33% too small, but are too few for a test. No shift at a vacancy or a hydride was checked.", "series": "XPS shifts: added H atoms in amorphous In–Zn oxide (In:Zn = 1:1)", "cell": {"name": "cell 7, site 108", "atoms_with_no_defect": "In36 Zn36 O90", "side_Å": 12.81, "film's_density_g/cm³": 6.32}, "charge": "−1", "hydrogen_is": "a hydroxyl", "atoms_within_4_Å_of_the_defect_or_described_below,_by_their_numbers_in_this_cell,_xyz_in_Å": "H 162: 0.00 0.00 0.00; O 77: -0.23 -0.13 -0.94; O 110: 0.32 0.30 1.94; Zn 60: 1.57 1.88 0.74; O 111: -0.44 -2.45 0.67; Zn 65: 0.74 -1.56 1.95; O 80: 2.43 0.82 -0.56; In 8: -0.04 -2.30 -1.37; In 9: -0.98 1.75 -1.77; Zn 42: -1.60 0.75 2.37; O 138: 0.39 2.92 -0.49; O 144: -2.95 0.25 1.03; In 19: 2.05 0.43 -2.59; In 3: -3.10 -1.72 0.65; O 108: -0.82 -1.46 -3.19; Zn 55: -1.00 3.50 0.68; O 74: 0.62 1.85 -3.15; O 95: -2.84 0.82 -2.27; O 135: -2.67 -2.47 -1.19; Zn 52: 1.54 0.96 3.37; O 98: -1.61 2.70 2.28; O 93: -2.42 2.99 -0.58; O 140: 2.30 -2.98 -1.31; In 35: 3.56 -2.09 -3.01", "about_this_form": ["In r²SCAN this form's highest filled level lies over the conduction edge or within 0.3 eV of it, so in a larger cell the band may take its electrons.", "Its H is bonded as at charge +1, and metals nearby trap the two further electrons. Except in Ga-rich films with no In, such forms nearly always lie over their site's form at +1 in HSE06, even with the Fermi level at the conduction edge.", "The film doesn't go back once this defect is undone, so its changes include a lasting rearrangement."], "atoms": [{"line": "O 1s of atom 77", "is": "a hydroxyl's O", "neighbours_(and_how_many_O_each_metal_has)": "In at 2.19 Å (6 O), In at 2.22 Å (6 O); H at 0.974 Å", "from_the_defect_Å": 0.97, "in_the_perfect_film": "In at 2.14 Å (5 O), In at 2.15 Å (5 O), In at 2.30 Å (5 O), In at 2.39 Å (6 O)", "moved_from_there_Å": 3.0, "initial-state_shift_in_r²SCAN_eV": 0.19, "of_which_the_change_from_the_perfect_film_eV": 0.25, "shift_with_the_hole_eV": {"r²SCAN": 0.85, "LAK": 1.0, "HSE06": 0.83}}, {"line": "In 3d of atom 19", "is": "a metal with a share of the trapped electrons", "neighbours": "O at 2.09, 2.10 and 2.18 Å; nearest metal In at 2.96 Å", "from_the_defect_Å": 3.32, "in_the_perfect_film": "O at 2.05, 2.06, 2.10, 2.14 and 2.58 Å; nearest metal Zn at 3.09 Å", "moved_from_there_Å": 0.6, "s_electrons_gained_in_r²SCAN": 0.13, "initial-state_shift_in_r²SCAN_eV": 0.09, "of_which_the_change_from_the_perfect_film_eV": 0.09, "shift_with_the_hole_eV": {"r²SCAN": -0.59, "LAK": -0.64, "HSE06": -0.64}}, {"line": "In 3d of atom 35", "is": "a metal with a share of the trapped electrons", "neighbours": "O at 2.15, 2.28, 2.28 and 2.30 Å; nearest metal In at 2.96 Å", "from_the_defect_Å": 5.11, "in_the_perfect_film": "O at 2.14, 2.15, 2.21, 2.23 and 2.24 Å; nearest metal Zn at 3.00 Å", "moved_from_there_Å": 0.11, "s_electrons_gained_in_r²SCAN": 0.09, "initial-state_shift_in_r²SCAN_eV": 0.7, "of_which_the_change_from_the_perfect_film_eV": 0.26, "shift_with_the_hole_eV": {"r²SCAN": 0.06, "LAK": 0.04, "HSE06": 0.04}}], "other_atoms_within_4_Å": {"columns": "the atom (and its neighbours), its distance from the defect in Å, its initial-state shift in r²SCAN, and the change in that from the perfect film, in eV", "rows": ["O 110 (Zn4) 1.99 0.17 0.11", "Zn 60 (4 O) 2.56 0.36 0.26", "O 111 (In2Zn) 2.58 -0.24 0.06", "Zn 65 (4 O) 2.60 0.14 0.17", "O 80 (InZn2) 2.63 -0.51 -0.46", "In 8 (6 O, was 5 O) 2.68 0.51 0.04", "In 9 (6 O, was 5 O) 2.68 -0.14 -0.43", "Zn 42 (4 O) 2.96 -0.25 0.12", "O 138 (InZn3) 2.99 0.21 -0.20", "O 144 (In2Zn) 3.14 0.10 -0.04", "In 3 (4 O) 3.60 0.13 0.13", "O 108 (In3Zn, was In3) 3.61 -0.02 0.11", "Zn 55 (4 O) 3.70 -0.05 -0.01", "O 74 (In3) 3.71 -0.38 -0.31", "O 95 (In4) 3.73 -0.11 -0.24", "O 135 (In4, was In3) 3.82 0.22 0.34", "Zn 52 (4 O) 3.83 -0.05 0.01", "O 98 (InZn3) 3.88 -0.21 0.02", "O 93 (In2Zn2) 3.89 0.05 -0.03", "O 140 (In3Zn) 3.99 0.46 0.03"]}, "initial-state_shifts_in_r²SCAN_of_the_cell's_89_O_other_than_a_hydroxyl's": {"mean_change_from_the_perfect_film_of_the_12_within_4_Å_eV": -0.05, "greatest_eV": {"here": 0.77, "at_the_same_sites_in_the_perfect_film": 0.75}, "number_over_+0.8_eV": {"here": 0, "at_the_same_sites_in_the_perfect_film": 0}}, "rough_addition_to_the_shifts_beside_the_defect_if_it_were_alone,_with_no_background_or_free_carriers,_as_a_point_charge_in_the_film's_calculated_static_permittivity_eV": -0.18, "mean_seconds_for_one_hole_on_16_vCPUs,_with_the_last_two_starting_from_r²SCAN's_orbitals": {"the start in PBEsol": 236, "r²SCAN": 470, "LAK": 577, "HSE06": 2275}, "run_times": ["r²SCAN ground state, with core levels and field gradients, in VASP, 2 runs (162 to 163 atoms): 469 to 746 s each on 16 vCPUs (AMD EPYC, Intel Xeon).", "single points with a core hole in r²SCAN, then LAK, then HSE06, in VASP, 3 runs (163 atoms): 3,162 to 4,320 s each on 16 vCPUs (AMD EPYC, Intel Xeon).", "LAK ground state, with core levels and field gradients, in VASP (163 atoms): 785 s on 16 vCPUs (AMD EPYC).", "HSE06 ground state, with core levels and field gradients, in VASP (163 atoms): 2,139 s on 16 vCPUs (AMD EPYC)."]}